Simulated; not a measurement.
{"material": "amorphous SiO₂/largely crystalline HfO₂ with an oxide layer of 75% W and 25% Rb", "family": "dipole layers between amorphous silica and largely crystalline hafnia", "design": {"dopant": "W", "codopant": "Rb", "share": 25}, "added_cations_1e14_per_cm2": {"Rb": 1.81, "W": 5.44}, "method": "Learned potentials made this structure. NEP89 quenched the two films, and PET-MAD relaxed them, and then, with every mass set to 25 u, melted the middle of the stack at 5000 K, held it at 3200 K for 4.5 ps, cooled it to 1400 K in 9 ps and then to 100 K, and relaxed it. r²SCAN at 500 eV (PAW, Γ point, dipole correction) then relaxed it for up to 12 steps, towards 0.12 eV/Å. Atoms tagged 0 stayed where the potentials put them, and those tagged 2 moved as one body. The undoped stacks' and crystalline oxides' values were calculated beforehand in the DFT code, with the same PAW files. A threshold shift is the vacuum step of a blank, which is the same stack with a layer of HfO₂, less this stack's.", "check_against_measurements": "This method missed its check: for six elements, differences between mean shifts were 0.32 V off, where 0.25 was allowed and predicting no change gives 0.44. That supports a large change's direction, and not its size. The other quantities are unchecked. No measured shift was compared for Rb. No measured shift was compared for W.", "limits": "There is no silicon channel, gate metal or fixed charge, and the layer was put at the interface by hand. The potentials have no explicit long-range electrostatics. PET-MAD's energies favour large dipoles more than r²SCAN's do, so it probably exaggerates differences between layers. The slab's free faces can set its gap. The melt's height is fixed by an assumed volume for each oxide, which the added thickness mostly repeats.", "note": "This is one small glass. Its step scatters from glass to glass by 0.6 to 1.2 V, depending on the layer, so only the mean of many is a prediction. A state's shares are as the DFT code divides it among the atoms, and another division would give other shares.", "zero_of_the_shifts": "The blank only adds HfO₂ to HfO₂, which should shift nothing, yet its vacuum step lies 0.26 ± 0.05 V from that of the stack with no layer, for an unknown cause. So the zero of these shifts is unsure by about that much, and those from the blank were mostly more negative than the measured ones.", "threshold_shift_of_all_cells_V": {"mean": -0.943, "standard_error": 0.091, "cells": 125, "mean_from_the_stack_with_no_layer": -0.665}, "r2SCAN": {"vacuum_step_hafnia_less_silica_eV": -1.0, "slab_gap_eV": 3.041, "highest_filled_state_shares": {"O": 0.95, "Si": 0.0, "Hf": 0.05, "Rb": 0.0, "W": 0.0}, "lowest_empty_state_shares": {"O": 0.37, "Si": 0.0, "Hf": 0.04, "Rb": 0.0, "W": 0.59}, "threshold_shift_V": -0.675, "largest_force_left_eV_per_angstrom": 0.097, "dopants": {"Rb": {"effective_coordination_number": 7.3, "oxygen_bond_angstrom": 3.016, "share_of_its_oxygens_on_Si": 0.29, "share_of_its_oxygens_on_Hf": 0.24}, "W": {"effective_coordination_number": 4.24, "oxygen_bond_angstrom": 1.822, "share_of_its_oxygens_on_Si": 0.08, "share_of_its_oxygens_on_Hf": 0.54}}, "Si_O_Si_bridges": 47, "oxygens_on_one_Si": 2, "O_O_bonds": 0}, "structure_from_the_learned_potentials": {"cell_angstrom": [10.5, 10.5, 31.0], "elements": "O O O Si O O O Si Si Si O O O O Si O O O O O O O O O O Si Si O O O Si Si O Si O O Si O O O Si Si Si O Si O O Si O O O O O O O O Si O Si O O Si Si O Si O Si Si O Si O O O Hf O O Hf O O Hf O O O Hf O O Hf Hf Hf O O Hf Hf O O O Hf Hf O O O O O O O Hf O Hf Hf Hf O O O O O O O Hf O O Hf O O Hf O Hf O O O Hf Hf O Hf O O O O O O O O Hf Hf O O O Rb W O O O O O O Rb W O O O W W O O O O O O O W O W", "tags": "100111011010110110000010100110101110001000001010011100100010110000110111221221111112122221112211212222122111121212221111221121111111212112222121111111111111111111111111111", "positions_angstrom": [[7.206, 1.084, 12.372], [8.244, 7.063, 5.402], [1.873, 1.411, 7.221], [3.05, 3.981, 12.282], [2.44, 5.433, 12.723], [2.509, 6.394, 10.384], [1.326, 9.439, 7.49], [6.559, 6.453, 10.713], [9.924, 2.717, 9.83], [7.905, 9.722, 8.697], [7.242, 3.958, 12.426], [9.821, 8.393, 6.68], [8.946, 10.034, 12.018], [2.094, 2.846, 12.923], [4.308, 3.884, 6.61], [1.626, 0.394, 12.085], [5.643, 2.975, 10.406], [9.495, 9.501, 9.026], [7.973, 9.884, 5.486], [5.726, 4.216, 5.886], [7.394, 2.097, 5.754], [3.8, 10.243, 7.715], [10.076, 1.812, 12.932], [7.485, 3.846, 7.803], [7.42, 6.004, 9.446], [7.238, 3.66, 6.19], [0.405, 1.994, 6.97], [0.773, 2.571, 10.717], [7.669, 6.64, 14.889], [1.698, 5.361, 7.957], [5.023, 8.481, 11.785], [2.68, 9.256, 8.338], [3.186, 3.86, 10.661], [2.365, 9.632, 11.432], [8.836, 1.827, 10.602], [7.784, 0.582, 7.816], [1.443, 4.853, 6.426], [3.001, 4.612, 5.916], [4.58, 3.677, 12.806], [8.394, 4.509, 5.412], [8.338, 4.94, 8.661], [3.43, 1.327, 7.61], [1.965, 6.646, 8.896], [0.536, 7.417, 8.953], [7.326, 10.032, 11.733], [4.382, 4.26, 8.214], [9.358, 4.232, 9.702], [0.031, 8.687, 8.082], [7.431, 8.528, 7.658], [2.193, 9.657, 9.837], [3.988, 9.712, 11.613], [6.304, 9.103, 12.556], [0.649, 3.451, 6.333], [0.347, 5.81, 5.623], [7.125, 9.9, 10.112], [4.195, 2.248, 6.523], [9.213, 5.822, 5.938], [9.158, 5.789, 7.565], [5.806, 3.897, 11.729], [9.852, 1.128, 6.09], [4.182, 7.289, 12.479], [1.034, 1.896, 12.178], [8.248, 0.815, 6.262], [3.086, 7.684, 8.277], [8.273, 8.459, 6.243], [10.147, 2.132, 8.365], [2.711, 6.823, 11.932], [4.275, 3.335, 9.57], [3.798, 1.894, 9.082], [8.839, 1.198, 12.093], [1.84, 8.216, 12.106], [5.682, 7.79, 10.454], [9.203, 1.014, 23.323], [5.28, 9.85, 24.024], [10.355, 1.027, 19.394], [4.006, 2.708, 25.221], [5.479, 6.171, 23.711], [7.669, 9.645, 21.687], [9.571, 7.907, 23.006], [3.784, 4.141, 21.187], [9.679, 5.925, 21.463], [4.783, 2.121, 17.46], [4.639, 6.074, 21.272], [2.899, 7.733, 24.967], [6.448, 6.473, 17.478], [1.111, 4.384, 23.528], [5.373, 2.638, 23.681], [7.833, 0.971, 24.859], [0.442, 6.38, 23.511], [6.936, 3.887, 17.524], [1.379, 5.659, 17.843], [8.895, 0.786, 20.965], [2.659, 4.387, 24.83], [3.46, 9.688, 25.416], [8.946, 3.833, 23.047], [7.282, 6.916, 22.65], [0.041, 2.582, 23.788], [3.772, 0.78, 21.168], [6.078, 8.119, 24.512], [6.928, 5.958, 25.208], [3.865, 4.291, 23.185], [6.393, 4.356, 23.304], [2.572, 0.938, 19.384], [8.793, 9.492, 24.821], [1.205, 8.328, 24.058], [0.724, 6.082, 20.006], [8.273, 10.038, 19.406], [3.297, 8.019, 21.292], [8.745, 4.095, 21.016], [8.054, 7.592, 24.382], [3.094, 7.636, 16.378], [9.202, 2.641, 25.34], [7.248, 10.402, 15.485], [1.528, 2.717, 25.393], [1.629, 6.142, 25.272], [1.183, 0.725, 23.852], [5.064, 2.614, 21.501], [8.615, 7.841, 21.181], [10.27, 2.388, 21.554], [3.402, 4.551, 16.229], [10.29, 9.821, 23.259], [3.933, 7.761, 23.309], [2.466, 9.76, 21.451], [6.222, 2.71, 19.099], [6.217, 0.028, 25.598], [5.697, 6.15, 19.425], [2.49, 2.447, 21.418], [2.147, 7.569, 19.571], [10.208, 4.172, 19.643], [10.345, 9.542, 18.878], [1.102, 2.581, 19.947], [9.898, 7.65, 19.528], [7.965, 4.284, 24.706], [2.461, 1.165, 16.13], [6.496, 0.909, 23.294], [1.671, 6.687, 21.826], [7.32, 4.249, 14.912], [6.727, 2.723, 25.189], [9.358, 6.017, 24.718], [3.883, 0.911, 23.345], [4.084, 5.999, 25.23], [6.248, 9.497, 20.052], [2.758, 1.107, 24.992], [4.535, 8.291, 19.547], [4.605, 4.12, 19.187], [3.908, 6.301, 18.332], [0.292, 7.317, 15.484], [2.906, 4.729, 17.853], [9.107, 5.546, 17.009], [5.46, 5.346, 11.077], [6.399, 9.269, 17.885], [5.355, 0.821, 19.746], [2.171, 4.591, 20.066], [2.234, 2.95, 18.102], [5.536, 1.919, 14.746], [7.471, 5.299, 16.557], [7.03, 4.698, 20.058], [9.646, 5.282, 13.496], [5.005, 9.564, 21.755], [7.648, 10.303, 17.163], [3.119, 8.248, 17.982], [7.514, 6.574, 12.042], [7.74, 2.315, 20.457], [3.923, 9.917, 17.622], [6.999, 7.542, 20.046], [9.38, 9.588, 17.12], [7.366, 1.456, 17.808], [1.486, 9.143, 17.809], [3.288, 1.182, 17.632], [10.21, 9.654, 21.268], [7.948, 5.447, 13.533]]}, "structure_after_r2SCAN": {"cell_angstrom": [10.5, 10.5, 31.0], "elements": "O O O Si O O O Si Si Si O O O O Si O O O O O O O O O O Si Si O O O Si Si O Si O O Si O O O Si Si Si O Si O O Si O O O O O O O O Si O Si O O Si Si O Si O Si Si O Si O O O Hf O O Hf O O Hf O O O Hf O O Hf Hf Hf O O Hf Hf O O O Hf Hf O O O O O O O Hf O Hf Hf Hf O O O O O O O Hf O O Hf O O Hf O Hf O O O Hf Hf O Hf O O O O O O O O Hf Hf O O O Rb W O O O O O O Rb W O O O W W O O O O O O O W O W", "tags": "100111011010110110000010100110101110001000001010011100100010110000110111221221111112122221112211212222122111121212221111221121111111212112222121111111111111111111111111111", "positions_angstrom": [[7.273, 1.051, 12.371], [8.244, 7.063, 5.402], [1.873, 1.411, 7.221], [3.104, 3.97, 12.298], [2.521, 5.437, 12.737], [2.52, 6.383, 10.38], [1.326, 9.439, 7.49], [6.605, 6.442, 10.741], [9.944, 2.725, 9.83], [7.905, 9.722, 8.697], [7.301, 3.927, 12.354], [9.821, 8.393, 6.68], [8.995, 9.996, 11.968], [2.111, 2.865, 12.932], [4.308, 3.884, 6.61], [1.688, 0.41, 12.073], [5.67, 3.0, 10.376], [9.495, 9.501, 9.026], [7.973, 9.884, 5.486], [5.726, 4.216, 5.886], [7.394, 2.097, 5.754], [3.8, 10.243, 7.715], [10.12, 1.775, 12.926], [7.485, 3.846, 7.803], [7.41, 5.99, 9.438], [7.238, 3.66, 6.19], [0.405, 1.994, 6.97], [0.799, 2.585, 10.713], [8.236, 6.417, 14.816], [1.698, 5.361, 7.957], [5.064, 8.483, 11.782], [2.68, 9.256, 8.338], [3.214, 3.858, 10.674], [2.406, 9.634, 11.429], [8.876, 1.816, 10.603], [7.784, 0.582, 7.816], [1.443, 4.853, 6.426], [3.001, 4.612, 5.916], [4.631, 3.63, 12.803], [8.394, 4.509, 5.412], [8.338, 4.94, 8.661], [3.43, 1.327, 7.61], [1.965, 6.646, 8.896], [0.536, 7.417, 8.953], [7.369, 10.005, 11.73], [4.382, 4.26, 8.214], [9.366, 4.233, 9.695], [0.031, 8.687, 8.082], [7.431, 8.528, 7.658], [2.202, 9.658, 9.836], [4.032, 9.709, 11.584], [6.344, 9.091, 12.564], [0.649, 3.451, 6.333], [0.347, 5.81, 5.623], [7.13, 9.895, 10.112], [4.195, 2.248, 6.523], [9.213, 5.822, 5.938], [9.158, 5.789, 7.565], [5.842, 3.892, 11.719], [9.852, 1.128, 6.09], [4.218, 7.299, 12.475], [1.073, 1.905, 12.17], [8.248, 0.815, 6.262], [3.086, 7.684, 8.277], [8.273, 8.459, 6.243], [10.147, 2.132, 8.365], [2.757, 6.821, 11.918], [4.285, 3.332, 9.568], [3.798, 1.894, 9.082], [8.899, 1.155, 12.075], [1.888, 8.214, 12.099], [5.734, 7.778, 10.469], [9.872, 0.579, 23.197], [5.949, 9.416, 23.898], [10.991, 0.613, 19.259], [4.675, 2.273, 25.096], [6.148, 5.736, 23.585], [8.335, 9.213, 21.564], [10.238, 7.478, 22.88], [4.425, 3.716, 21.07], [10.337, 5.497, 21.33], [5.462, 1.643, 17.391], [5.296, 5.645, 21.139], [3.568, 7.299, 24.842], [7.12, 6.111, 17.374], [1.78, 3.949, 23.402], [6.042, 2.203, 23.555], [8.502, 0.536, 24.734], [1.11, 5.945, 23.385], [7.495, 3.494, 17.397], [2.042, 5.207, 17.714], [9.556, 0.36, 20.855], [3.328, 3.952, 24.705], [4.129, 9.254, 25.29], [9.622, 3.405, 22.926], [7.948, 6.48, 22.526], [0.71, 2.147, 23.662], [4.406, 0.324, 21.053], [6.747, 7.684, 24.387], [7.597, 5.524, 25.083], [4.534, 3.856, 23.06], [7.062, 3.922, 23.178], [3.188, 0.469, 19.274], [9.462, 9.057, 24.696], [1.874, 7.894, 23.932], [1.378, 5.65, 19.875], [8.93, 9.608, 19.288], [3.973, 7.554, 21.167], [9.403, 3.669, 20.899], [8.723, 7.158, 24.257], [3.731, 7.218, 16.228], [9.871, 2.206, 25.215], [7.838, 10.256, 15.394], [2.197, 2.282, 25.268], [2.298, 5.708, 25.146], [1.852, 0.29, 23.727], [5.735, 2.21, 21.341], [9.28, 7.407, 21.057], [10.938, 1.961, 21.432], [4.082, 4.08, 16.124], [10.959, 9.386, 23.134], [4.602, 7.326, 23.184], [3.138, 9.297, 21.346], [6.861, 2.288, 19.066], [6.886, -0.407, 25.473], [6.352, 5.738, 19.297], [3.155, 2.01, 21.292], [2.825, 7.101, 19.442], [10.855, 3.733, 19.521], [10.969, 9.136, 18.728], [1.753, 2.141, 19.824], [10.572, 7.236, 19.399], [8.634, 3.85, 24.581], [3.175, 0.73, 16.006], [7.165, 0.475, 23.169], [2.341, 6.23, 21.698], [7.836, 4.02, 14.749], [7.396, 2.289, 25.064], [10.027, 5.582, 24.593], [4.552, 0.477, 23.22], [4.753, 5.564, 25.104], [6.91, 9.067, 19.92], [3.427, 0.672, 24.866], [5.214, 7.837, 19.41], [5.234, 3.703, 19.068], [4.571, 5.874, 18.174], [0.899, 6.88, 15.404], [3.572, 4.282, 17.746], [9.74, 5.062, 16.84], [5.488, 5.361, 11.128], [7.064, 8.928, 17.729], [5.978, 0.376, 19.641], [2.818, 4.148, 19.929], [2.902, 2.492, 17.982], [5.91, 1.855, 14.699], [8.075, 4.887, 16.452], [7.679, 4.261, 19.929], [9.917, 5.114, 13.036], [5.674, 9.113, 21.625], [8.294, 10.008, 17.044], [3.765, 7.792, 17.843], [7.615, 6.545, 12.031], [8.387, 1.893, 20.407], [4.56, 9.461, 17.526], [7.661, 7.115, 19.93], [10.013, 9.263, 16.96], [8.078, 1.115, 17.819], [2.118, 8.665, 17.694], [3.947, 0.742, 17.539], [10.878, 9.243, 21.142], [8.262, 5.337, 13.38]]}, "run_times": ["melt and quench of 2 cells with the learned potential PET-MAD, 64 runs (171 atoms): 2,789 to 5,677 s each on 4 vCPUs (AMD EPYC, Intel Xeon).", "r²SCAN relaxation, 128 runs (171 atoms): 146 to 1,477 s each on 16 vCPUs (AMD EPYC, Intel Xeon).", "HSE06 single point, 4 runs (171 atoms): 483 to 1,180 s each on 16 vCPUs (AMD EPYC, Intel Xeon)."]}